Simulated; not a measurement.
{"compound": "Al2(C6H9F3NO)2(Me)4", "formula": "C16H30Al2F6N2O2", "g_per_mol": 450.4, "ligands_with_charges_guessed_from_their_bond_lengths": {"C6H9F3NO": "CC(C)(C)N=C([O-])C(F)(F)F, bound by 1 N and 1 O to 2 metal atoms", "Me": "[CH3-], bound by 1 C"}, "crystal": "The start is a measured structure (at 293 K, Bor-Hunn Huang et al., 2002, doi:10.1021/ic011072+; COD 4327515). Some of its sites were disordered, and only one of each was kept. As it's used here, it's in P2_1/c and is made of molecules, with 2 C16H30Al2F6N2O2 in a primitive cell.", "method": "Plane-wave PAW DFT in VASP 6.6.1, at 520 eV, without spin–orbit coupling. rev-vdW-DF2 relaxed the crystal, with its cell and in its starting symmetry unless a mode at Γ proved clearly unstable, and the free molecule. r²SCAN-D4, r²SCAN+rVV10 and, in all but the dearest crystals, PBE0-D4 are single points on those structures. The compound is taken to stay this crystal and to evaporate whole: melting, other crystal forms, the loss of a ligand and decomposition weren't calculated, so a value doesn't show that it can be sublimed. Each molecule is in a cube that keeps it over 9 Å from its images, with a dipole correction. The crystal's k-mesh is 3×2×1 for its energies, in a primitive cell of 6.5×11.1×15.3 Å, and repeats over at least 10.5 Å for its relaxation. PBE0's exact exchange is cut off at 7 Å in both phases. No other size of molecule was tried in the vapour. Its vibrations weren't calculated, so it has no vapour pressure, and the crystal's stability is untested.", "known_errors": ["In a check against measurements, rev-vdW-DF2 met our marks for enthalpies and temperatures, but missed our mark for changes between like compounds. They're mostly halides, carbonyls, cyclopentadienyls and β-diketonates, with no amide or alkoxide. Some vibrations, single points and gases' shapes were redone after its first scores.", "On 69 measured crystals the enthalpy's mean error was 13% in rev-vdW-DF2, 13% in r²SCAN-D4, 19% in r²SCAN+rVV10 and 11% in PBE0-D4, with biases of +8%, +3%, +17% and +3%. Part of that is the measurements', as two of one compound differ by 13% on average, in the 39 that have several. In rev-vdW-DF2 the change between 92 like pairs was off by 14 kJ/mol (81% of its mean size), with the right sign in 40 of the 53 changes of 10 kJ/mol or more.", "On 29, the kelvins at which a measured pressure is reached were off by 8%, 12%, 8% and 12%, in that order of methods, and the pressures by a mean 1.0, 1.6, 1.0 and 1.7 powers of ten. For the 16 metal-organics, hypothetical packings included, log10 of the calculated pressure over the measured one averaged +1.2, +1.9, +0.1 and +2.4, and 9 M(acac)3's entropies of sublimation were 12 to 20% too high, which r²SCAN+rVV10's high enthalpies offset.", "Hypothetical packings were off by 24% in 25 enthalpies and 15% in 6 temperatures, in rev-vdW-DF2. The worst temperature, ZrBr4's, was off by -44%.", "A second DFT program, our DFT code, repeated 44 early crystals' static energies on the same structures. It differed by a mean 1.5% in r²SCAN+rVV10, but was always lower in rev-vdW-DF2: by 4 to 7% for compounds with carbon, and by up to 18% for halides.", "In small crystals, 680 eV (six tested) or finer grids (five) moved the static energies by 0.6% at most. Another 3 Å on the least vacuum and the mesh's least repeat (eleven) moved them by up to 0.3%, or 2% in SbI3. A larger cell for the vibrations moved six crystals' entropies by up to 1.6%, and their lowest optical modes by up to 7%, but in 39 whose first cell had forces of over 0.04 eV/Å it moved the entropy by up to 6%, and in 17 of those a low mode by 10 to 58%. ", "For a random 30 early molecules of over 35 atoms, a longer search of the gas's shapes, from another seed, gained at most 0.6 kJ/mol (0.3% of the static energy). "], "spin": {"net_unpaired_electrons": "0", "about": "No other spin of the crystal's own molecule was calculated. The monomer's spin was chosen separately."}, "sublimation": [{"change": "Al2(C6H9F3NO)2(Me)4, crystal → Al2(C6H9F3NO)2(Me)4, gas", "static_energy_kJ_per_mol": {"rev-vdW-DF2": 127.7, "r²SCAN-D4": 111.1, "r²SCAN+rVV10": 134.5, "PBE0-D4": 101.6, "range": "32.9 kJ/mol, 28% of their mean size"}, "enthalpy_at_298_K_kJ_per_mol_guessed_as_2RT_less": {"rev-vdW-DF2": 122.7, "r²SCAN-D4": 106.1, "r²SCAN+rVV10": 129.5, "PBE0-D4": 96.6, "range": "32.9 kJ/mol, 29% of their mean size"}}, {"change": "1/2 Al2(C6H9F3NO)2(Me)4, crystal → AlC8F3H15NO (the monomer), gas", "static_energy_kJ_per_mol": {"rev-vdW-DF2": 96.1, "r²SCAN-D4": 90.4, "r²SCAN+rVV10": 104.2, "PBE0-D4": 84.5, "range": "19.7 kJ/mol, 21% of their mean size"}, "enthalpy_at_298_K_kJ_per_mol_guessed_as_2RT_less": {"rev-vdW-DF2": 91.1, "r²SCAN-D4": 85.5, "r²SCAN+rVV10": 99.3, "PBE0-D4": 79.5, "range": "19.8 kJ/mol, 22% of their mean size"}}], "parts_of_the_first_static_energy_kJ_per_mol": {"parting_the_rigid_molecules_in_rev-vdW-DF2": 135.5, "their_relaxing_in_the_gas_in_rev-vdW-DF2": -7.8, "the_D4_term_of_r²SCAN-D4": 77.4, "the_D4_term_of_PBE0-D4": 121.7}, "in_rev-vdW-DF2": {"mean_bonds_Å": {"measured": {"Al–N": 2.232, "Al–O": 1.971, "Al–C": 1.934}, "relaxed_crystal": {"Al–N": 2.193, "Al–O": 2.007, "Al–C": 1.969}, "gas": {"Al–N": 2.192, "Al–O": 2.011, "Al–C": 1.967}}, "crystal": {"density_g_per_cm3": 1.367, "short_contacts_between_molecules_Å": {"H···H": 2.16, "C···H": 2.83, "F···H": 2.66, "Al···F": 4.21}, "space_group": "P2_1/c", "hall_symbol": "-P 2ybc", "cell_Å_and_degrees": [6.508, 15.325, 11.969, 90.0, 113.607, 90.0], "fractional_sites": "Al 0.8019 0.4505 0.8887; F 0.5634 0.7525 0.8524; F 0.8772 0.7310 0.0112; F 0.8807 0.7419 0.8289; O 0.9054 0.5657 0.9585; N 0.5934 0.5621 0.7949; C 0.7386 0.6104 0.8759; C 0.7625 0.7098 0.8920; C 0.3312 0.4949 0.6129; C 0.4497 0.6492 0.6036; C 0.1983 0.6125 0.7135; C 0.3943 0.5819 0.6824; C 0.5986 0.3897 0.9479; C 0.8993 0.4101 0.7613; H 0.4723 0.4694 0.5943; H 0.1876 0.5048 0.5253; H 0.2847 0.4457 0.6659; H 0.4822 0.7143 0.6453; H 0.3066 0.6549 0.5146; H 0.5974 0.6285 0.5871; H 0.1669 0.5653 0.7741; H 0.0459 0.6174 0.6286; H 0.2301 0.6768 0.7577; H 0.6767 0.3309 0.0010; H 0.4421 0.3692 0.8721; H 0.5506 0.4322 0.0077; H 0.7999 0.3526 0.7145; H 0.0767 0.3900 0.7993; H 0.8769 0.4596 0.6905"}, "gas": {"Al2(C6H9F3NO)2(Me)4": {"search": "The learned potential OrbMol-v2 relaxed 24 shaken starts, with any groups turned, and no other isomer tried. DFT relaxed the shape that it has in the crystal's start, and the potential's lowest. The second ended lower, by 0.8 kJ/mol.", "ligand_atoms_at_bonding_distance": "Al has 2 C and 1 N and 2 O (×2)", "dipole_D": 1.12, "structure_Å": "Al -1.573 0.011 0.329; Al 1.501 0.150 -0.553; F 0.632 3.204 3.114; F 1.759 2.897 1.264; F 0.073 4.296 1.283; F -0.774 -2.724 -3.478; F -1.858 -2.675 -1.574; F -0.229 -4.109 -1.852; O -0.013 1.208 0.350; O -0.193 -0.747 -0.994; N -1.601 1.645 1.791; N 1.641 -1.734 -1.666; C -0.438 1.966 1.353; C 0.361 -1.793 -1.595; C 0.515 3.099 1.761; C -0.632 -2.837 -2.126; C -3.872 1.665 2.560; C -2.486 3.707 2.936; C -1.978 1.570 4.203; C 3.924 -1.780 -2.399; C 2.946 -3.740 -1.174; C 2.283 -3.251 -3.574; C -2.456 2.174 2.872; C 2.665 -2.644 -2.217; C -1.521 -1.472 1.627; C -2.991 0.578 -0.903; C 2.092 1.439 -1.910; C 2.389 -0.477 1.092; H -4.234 2.079 1.607; H -4.564 1.969 3.359; H -3.885 0.567 2.488; H -2.720 4.133 1.949; H -1.543 4.137 3.294; H -3.277 4.017 3.635; H -1.967 0.471 4.144; H -2.666 1.867 5.010; H -0.969 1.918 4.460; H 4.217 -1.313 -1.447; H 4.758 -2.404 -2.752; H 3.746 -0.984 -3.136; H 2.067 -4.381 -1.023; H 3.781 -4.369 -1.519; H 3.224 -3.291 -0.210; H 1.976 -2.463 -4.279; H 3.163 -3.760 -3.995; H 1.479 -3.992 -3.497; H -0.643 -1.384 2.293; H -1.463 -2.461 1.144; H -2.411 -1.485 2.279; H -2.839 1.618 -1.240; H -3.990 0.535 -0.439; H -3.025 -0.053 -1.807; H 1.943 2.479 -1.579; H 3.161 1.325 -2.156; H 1.531 1.315 -2.853; H 2.428 0.296 1.877; H 1.861 -1.347 1.519; H 3.428 -0.797 0.906"}, "AlC8F3H15NO (the monomer)": {"search": "The learned potential OrbMol-v2 relaxed 32 shaken starts, with its groups turned and its ligands swung about the metal. DFT relaxed the shape that it has in the crystal's start, and the potential's lowest. They ended within 0.3 kJ/mol.", "net_unpaired_electrons": 0, "ligand_atoms_at_bonding_distance": "Al has 2 C and 1 N and 1 O", "dipole_D": 3.25, "structure_Å": "Al -0.602 -0.128 -2.052; F -0.169 -1.569 2.189; F -0.339 0.606 2.500; F -2.124 -0.584 2.078; O -1.622 -0.599 -0.492; N 0.430 0.202 -0.384; C -0.620 -0.242 0.260; C -0.820 -0.444 1.772; C 2.610 0.675 -1.244; C 2.419 -0.119 1.118; C 1.593 2.192 0.472; C 1.749 0.729 0.028; C -1.230 1.528 -2.889; C 0.018 -1.712 -3.022; H 2.728 -0.362 -1.593; H 3.609 1.090 -1.045; H 2.150 1.268 -2.051; H 1.918 -0.029 2.089; H 3.458 0.220 1.247; H 2.440 -1.180 0.826; H 1.123 2.787 -0.325; H 2.584 2.623 0.686; H 0.979 2.272 1.378; H -0.447 1.990 -3.515; H -1.541 2.279 -2.145; H -2.093 1.348 -3.552; H -0.777 -2.136 -3.657; H 0.351 -2.512 -2.340; H 0.863 -1.475 -3.690"}}}, "run_times": ["r²SCAN single point on a molecule, to choose its spin, in VASP, 2 runs (29 to 58 atoms): 55 to 77 s each on 16 vCPUs (AMD EPYC, Intel Xeon).", "rev-vdW-DF2 relaxation of a crystal and its cell in VASP (116 atoms): 921 s on 16 vCPUs (Intel Xeon).", "single points on a crystal, up to r²SCAN+rVV10, in VASP (116 atoms): 436 s on 16 vCPUs (AMD EPYC).", "single points on a crystal, up to PBE0, in VASP (116 atoms): 5,874 s on 16 vCPUs (AMD EPYC).", "rev-vdW-DF2 single point on a molecule in its crystal's shape, in VASP (58 atoms): 180 s on 16 vCPUs (AMD EPYC).", "a search of a molecule's shapes, with the learned potential OrbMol-v2, 3 runs (29 to 58 atoms): 95 to 202 s each on 8 vCPUs (AMD EPYC, Intel Xeon).", "rev-vdW-DF2 relaxation of a molecule in VASP, 4 runs (29 to 58 atoms): 437 to 2,036 s each on 16 vCPUs (AMD EPYC, Intel Xeon).", "single points on a molecule, up to r²SCAN+rVV10, in VASP, 2 runs (29 to 58 atoms): 234 to 755 s each on 16 vCPUs (AMD EPYC).", "single points on a molecule, up to PBE0, in VASP, 2 runs (29 to 58 atoms): 131 to 734 s each on 16 vCPUs (AMD EPYC, Intel Xeon)."]}